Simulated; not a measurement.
{"capacitor": "A film of wurtzite AlN (0001), 8 cation planes thick, at the polar bulk's lattice, between V-ended VN(111) electrodes", "model": "It's a periodic stack at 0 K, which starts as one domain with abrupt, coherent interfaces, though the search may move their outermost anions. One slab of the electrode joins the film's top to the next image's bottom, which shorts the capacitor. The cell's area is 58.3 Å², each plane has 7 of the film's cations, and the electrodes are strained onto it. Unless a change is named, the film starts stoichiometric, in whole bilayers. Polarisation is counted from the flat, layered form's, so it points to the metal-polar face.", "method": "Plane-wave PAW DFT in VASP 6.6.1 at 520 eV, with 4 irreducible k-points, Gaussian smearing of 0.15 eV and no spin. For each face the learned potential PET-MAD proposed structures, from a basin-hopping search of the registry and the outermost atoms' places, at one orientation of the electrode. Where it found several low ones, they were ranked by three DFT steps each, in a film of 6 cation planes whose middle was held as in the bulk. The whole stack's atoms and its third cell vector were then relaxed in r²SCAN+rVV10, with PET-MAD proposing the steps. Every other method is a single point on that structure. A barrier is the distance from the Fermi level to the film's band edge, extrapolated to its outermost cations along the straight line of the electrostatic potential at its middle's atoms, whose slope is the field. In a polar (001) fluorite that line is fitted with a tail from each face, which falls to 31% a plane, so its field is the one that the middle would have without the faces' distortions. r²SCAN+rVV10's edges are those of a crystal that repeats the film's middle, on a Γ-centred mesh and without spin–orbit coupling. Each other method's edges are those, moved by its difference from r²SCAN+rVV10 in the bulk. r²SCAN+rVV10, PBEsol, LDA and RPBE, whose gaps are too small, are each self-consistent in the whole stack. The values with HSE06's edges keep r²SCAN+rVV10's potential and Fermi level in the stack. The polarisation is the Berry phase of the crystal that repeats the middle, and the displacement field adds the electrons' response to the film's field, by PBEsol's optical permittivity. A layer's offset is null where it lacks a fifth or more of the bulk's anions. A contact is a pair within 1.2 times the sum of its covalent radii, and isn't a bond where anions lie between two metals.", "known_errors": "These ideal interfaces miss our marks against measured ones, which are rough, oxidised and full of defects. Our 52 barriers with HSE06's edges are a mean of 0.6 eV (28%) off, counting three that we couldn't calculate as wholly wrong, and their changes between electrodes 0.47 eV (94%), with 71% of signs right. In GaN the Fermi level always came out too near the valence band, by up to 1.2 eV. In our own tests, HSE06 in the whole stack differed from its edges alone by a mean of 0.15 eV, and by up to 0.7 (25%). An electrode twice as thick moved two stacks' barriers by up to 0.07 eV (3%), and Quantum ESPRESSO matched VASP's PBEsol barriers to a mean of 0.01 eV (under 1%). The barriers' changes on switching also miss our mark. Eight are a mean of 0.7 eV (130%) from measured ones, which is worse than guessing no change. SrRuO₃'s screening length on BaTiO₃ is 2.1 and 3.4 times two measured ones. An electrode twice as thick moved two stacks' changes by 0.05 eV (14 and 10%). Faces of nearly the same energy can have very different barriers, and the search can miss a lower one. Between HfO₂, Hf₀.₅Zr₀.₅O₂ and ZrO₂ on one electrode, beyond the usual shift between those films, 30% of the barriers differed by over 0.25 eV (14% of their mean), and the worst by 2.5 eV, which can reverse the change on switching. So such a difference may come from the face that was found, and not from the film or electrode.", "doubts": ["The electrode is strained by up to 5.6%."], "the_film's_bulk": {"lattice": "stress-free", "atoms_in_its_cell": 4, "that_cell's_r²SCAN+rVV10_edges_A": [3.101, 3.101, 4.968], "angles_deg": [90.0, 90.0, 120.0], "gaps_eV": {"r²SCAN+rVV10": 4.93, "PBEsol": 4.22, "LDA": 4.32, "RPBE": 4.34, "TASK": 6.01, "HSE06": 5.67}, "the_polar_phase's_r²SCAN+rVV10_polarisation_across_the_film_uC_per_cm2": 135.2, "its_PBEsol_optical_permittivity": 4.7}, "the_electrodes": {"crystal": "rock-salt VN", "face": "V-ended VN(111)", "r²SCAN+rVV10_bulk_a_b_c_A": [4.097, 4.097, 4.097], "principal_strains_to_fit_the_film_percent": [-5.6, -5.6], "atomic_planes": 9, "atoms_in_its_first_plane": {"V": 9}}, "on_switching": {"about": "The downward state is the upward one inverted. Each polarity has its own lowest interfaces, so these include any change in their bonding or registry, which a real electrode may not follow. The effective screening length is ε₀ times the barrier's change over the displacement field's, and is negative where that bonding outweighs the imperfect screening.", "either_electrode": {"electron_barrier_with_the_polarisation_pointing_away_less_towards_it_eV": {"r²SCAN+rVV10": -1.37, "PBEsol": -1.22, "LDA": -1.2, "RPBE": -1.26, "the_methods_agree_in_sign": "yes", "PBEsol_on_a_finer_k-mesh": -1.22, "r²SCAN+rVV10_with_spin": -1.48}, "r²SCAN+rVV10_effective_screening_length_A": -0.043}}, "polarised_upwards": {"outcome": "It stays polar, with 102% of the bulk's polarisation across its middle.", "between_the_outermost_cation_planes_A": 17.49, "barriers_at_the_bottom_and_top_eV": {"HSE06's edges on r²SCAN+rVV10's line-up": {"for_electrons": [1.72, 3.08], "for_holes": [3.99, 2.63]}, "r²SCAN+rVV10": {"for_electrons": [1.62, 2.99], "for_holes": [3.34, 1.98]}, "PBEsol": {"for_electrons": [1.29, 2.51], "for_holes": [2.98, 1.76]}, "LDA": {"for_electrons": [1.39, 2.59], "for_holes": [2.97, 1.77]}, "RPBE": {"for_electrons": [1.33, 2.6], "for_holes": [3.05, 1.78]}, "PBEsol_on_a_finer_k-mesh": {"for_electrons": [1.29, 2.51], "for_holes": [2.97, 1.75]}, "r²SCAN+rVV10_with_spin": {"for_electrons": [1.58, 3.06], "for_holes": [3.39, 1.91]}}, "upward_field_in_the_film_MV_per_cm": {"r²SCAN+rVV10": 7.8, "PBEsol": 7.0, "LDA": 6.9, "RPBE": 7.2}, "r²SCAN+rVV10_in_the_middle": {"upward_polarisation_of_its_structure_at_no_field_uC_per_cm2": 138.5, "upward_displacement_field_uC_per_cm2": 141.8, "strain_across_the_film_percent": 0.2}, "r²SCAN+rVV10_cation_planes_from_the_bottom": {"height_A": [0.0, 2.51, 5.0, 7.48, 9.97, 12.46, 14.95, 17.49], "cations'_offset_above_their_layer's_anions_A": [0.63, 0.61, 0.61, 0.6, 0.61, 0.61, 0.61, 0.64], "that_offset_in_the_bulk_A": [0.59, 0.59, 0.59, 0.59, 0.59, 0.59, 0.59, 0.59], "states_at_the_Fermi_level_per_eV_and_cation": [0.014, 0.001, 0.00011, 1.3e-05, 4.6e-05, 0.00034, 0.0039, 0.023], "cations'_mean_Bader_charge_e": [2.38, 2.4, 2.4, 2.4, 2.4, 2.4, 2.4, 1.95]}, "r²SCAN+rVV10_interfaces": {"bottom": {"outermost_cations_to_the_electrode's_first_plane_A": 2.48, "that_plane's_buckling_A": 0.22, "outermost_non-metals'_heights_beyond_those_cations_A": {"N": [0.45, 0.48, 0.6, 0.67, 0.69, 0.73, 0.77]}, "contacts_from_the_film_to_the_electrode": [{"pair": "N–V", "per_nm2": 24.0, "shortest_and_mean_A": [2.05, 2.28]}, {"pair": "Al–V", "per_nm2": 29.2, "shortest_and_mean_A": [2.62, 2.91]}], "Bader_charge_of_the_electrode's_nearer_half_e_per_nm2": 5.57, "outermost_non-metals'_mean_Bader_charges_e": {"N": -2.26}, "search": "PET-MAD relaxed 192 structures, and DFT tried 2. In J/m² over the chosen one they had 0.00, 0.24 in r²SCAN+rVV10, roughly, and 0.00, 0.26 on PET-MAD."}, "top": {"outermost_cations_to_the_electrode's_first_plane_A": 2.54, "that_plane's_buckling_A": 0.43, "outermost_non-metals'_heights_beyond_those_cations_A": {"N": [-0.66, -0.66, -0.66, -0.65, -0.63, -0.63, -0.61]}, "contacts_from_the_film_to_the_electrode": [{"pair": "Al–V", "per_nm2": 27.5, "shortest_and_mean_A": [2.71, 2.93]}], "Bader_charge_of_the_electrode's_nearer_half_e_per_nm2": -1.5, "outermost_non-metals'_mean_Bader_charges_e": {"N": -2.41}, "search": "PET-MAD relaxed 192 structures, and DFT tried 4. In J/m² over the chosen one they had 0.04, 0.00, 0.43, 0.35 in r²SCAN+rVV10, roughly, and -0.05, 0.00, 0.12, 0.15 on PET-MAD."}}, "r²SCAN+rVV10_structure": {"formula": "N92Al56V45", "cell_A": [[-1.55, 8.056, 0.0], [-7.752, 2.685, 0.0], [-3.892, 0.515, 32.554]], "only_these_atoms_are_printed": "those from 0.7 Å inside the outermost cations' planes to 3.7 Å outside", "atoms_x_y_z_A": "N -6.24 4.35 -3.70; N -4.09 6.09 -3.69; N -7.23 9.66 -3.69; N -4.63 8.72 -3.66; N -1.54 5.18 -3.65; N -6.73 6.99 -3.60; V -5.18 3.16 -2.54; V -2.64 2.20 -2.54; V -3.15 4.75 -2.50; V -8.77 9.42 -2.49; V -7.81 4.06 -2.48; V -5.60 5.79 -2.47; V -3.44 7.54 -2.47; V -8.34 6.59 -2.46; V -6.17 8.50 -2.32; N -4.67 4.43 -0.77; N -7.69 9.76 -0.73; N -6.28 7.03 -0.69; N -1.64 4.43 -0.67; N -3.14 1.63 -0.60; N -3.16 7.07 -0.48; N -7.74 4.36 -0.45; Al -1.57 2.56 -0.05; Al -7.81 7.97 -0.04; Al -4.63 2.61 -0.02; Al -1.58 7.95 -0.02; Al -6.24 5.26 0.03; Al -4.71 7.93 0.04; Al -3.15 5.31 0.06; N -4.68 2.60 16.82; N -1.61 2.59 16.82; N -3.13 5.28 16.82; N -1.58 7.98 16.83; N -6.26 5.28 16.85; N -4.67 7.94 16.85; N -7.78 7.99 16.87; Al -7.84 6.19 17.45; Al -6.20 8.86 17.46; Al -4.68 6.13 17.47; Al -3.15 3.50 17.48; Al -1.58 6.20 17.49; Al -6.23 3.49 17.50; Al -1.58 0.80 17.54; V -7.58 8.08 19.80; V -6.92 5.39 19.90; V -4.93 7.24 19.97; V -3.95 1.89 19.99; V -1.86 3.62 20.01; V -4.40 4.52 20.07; V -2.38 6.28 20.11; V -6.50 2.73 20.12; V -1.33 0.94 20.23; N -7.98 6.61 21.06; N -6.05 8.40 21.08; N -5.47 5.76 21.15"}}, "notes_on_the_results": {"doubts": ["In this stack, the bottom electrode's plane 1, counted from the film, slid over the next by 1.6 Å, out of its crystal's stacking."]}, "run_times": ["r²SCAN+rVV10 relaxation of the film's bulk crystal in VASP (4 atoms): 126 s on 32 vCPUs (AMD EPYC).", "r²SCAN+rVV10, PBEsol, LDA, RPBE, TASK band edges of the film's bulk crystal in VASP (4 atoms): 22 s on 32 vCPUs (AMD EPYC).", "HSE06 band edges of the film's bulk crystal in VASP (4 atoms): 49 s on 32 vCPUs (AMD EPYC).", "r²SCAN+rVV10 Berry phases and PBEsol optical permittivity of the film's bulk crystal in VASP (4 atoms): 206 s on 32 vCPUs (Intel Xeon).", "r²SCAN+rVV10 relaxation of an electrode's bulk crystal in VASP (8 atoms): 736 s on 16 vCPUs (AMD EPYC).", "search for an interface's structure with the learned potential PET-MAD, 2 runs (137 atoms): 409 to 549 s each on 32 vCPUs (AMD EPYC, Intel Xeon).", "first relaxation of a capacitor with the learned potential PET-MAD, 6 runs (165 to 193 atoms): 21 to 27 s each on 8 vCPUs (AMD EPYC).", "r²SCAN+rVV10 relaxation of a capacitor in VASP, with steps from PET-MAD, 10 runs (165 to 193 atoms): 2,440 to 9,977 s each on 32 vCPUs (AMD EPYC, Intel Xeon).", "r²SCAN+rVV10 single point of a capacitor in VASP, with Bader charges by critic2 (193 atoms): 1,578 s on 32 vCPUs (AMD EPYC).", "PBEsol, LDA, RPBE single points of a capacitor in VASP (193 atoms): 2,326 s on 32 vCPUs (AMD EPYC).", "PBEsol single point of a capacitor in VASP (193 atoms): 1,300 s on 32 vCPUs (AMD EPYC).", "r²SCAN+rVV10 single point of a capacitor with spin in VASP (193 atoms): 5,694 s on 32 vCPUs (Intel Xeon).", "r²SCAN+rVV10 single point of a capacitor with spin in VASP, with no result: 19,587 s on 32 vCPUs (AMD EPYC).", "single points of a capacitor in VASP, with no result: 2,773 s on 32 vCPUs (AMD EPYC).", "r²SCAN+rVV10 band edges and Berry phase of a crystal that repeats the film's middle in VASP (4 atoms): 36 s on 32 vCPUs (AMD EPYC)."]}